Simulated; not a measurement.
{"formula": "C8H8ClNO", "space_group": "Cc", "property": "spin–orbit splittings at the band edges", "method": {"name": "r²SCAN with spin–orbit coupling", "program": "dft", "known_error": "In our tests on 11 semiconductors with no atom heavier than tellurium, r²SCAN's split-off energies were typically 5% under the measured ones (in Carrier and Wei, arXiv:cond-mat/0403409), while its gaps are usually too narrow, and its spin splittings have had only one test against measurement (Sakano et al., arXiv:1205.3005)."}, "notes": ["The bands, and so the gap, were made self-consistent with spin–orbit coupling, with no atom moved.", "Coordinates of k are in the reciprocal axes of the conventional cell.", "The remaining notes are on the crystal's structure and ground state.", "In a crystal of molecules, the gap in r²SCAN+rVV10 was typically 35 to 45% narrower than by G₀W₀ in our tests."], "structure": {"cell": {"a": 4.91, "b": 18.236, "c": 8.577, "beta": 98.08}, "sites": [["C", "4a", 0, 0.0189, 0], ["C", "4a", 0.0738, 0.1197, 0.8296], ["C", "4a", 0.1561, 0.2614, 0.4728], ["C", "4a", 0.2374, 0.0383, 0.0994], ["C", "4a", 0.2616, 0.1989, 0.3798], ["C", "4a", 0.3123, 0.1392, 0.9301], ["C", "4a", 0.3951, 0.098, 0.0658], ["C", "4a", 0.4187, 0.4399, 0.365], ["H", "4a", 0.0123, 0.1518, 0.724], ["H", "4a", 0.0805, 0.3878, 0.6428], ["H", "4a", 0.0966, 0.1599, 0.3425], ["H", "4a", 0.2328, 0.4542, 0.2871], ["H", "4a", 0.3005, 0.0067, 0.2054], ["H", "4a", 0.3393, 0.2193, 0.2749], ["H", "4a", 0.3774, 0.4726, 0.0277], ["H", "4a", 0.3972, 0.2188, 0.7727], ["O", "4a", 0.2397, 0.2734, 0.6125], ["N", "4a", 0.46, 0.1995, 0.8843], ["Cl", "4a", 0.0336, 0.3498, 0.9936]], "relaxed_in": "r²SCAN+rVV10", "starting_structure": "a measured one from the Crystallography Open Database"}, "values": {"r²SCAN_gap_without_the_coupling_eV": 3.8, "r²SCAN_gap_with_the_coupling_eV": 3.8, "valence_top_at": "near k = (0.46, 0.04, 0.08)", "conduction_bottom_at": "zone-boundary point k = (0, 1, 0)", "valence_spin_splitting_meV": 0, "conduction_spin_splitting_meV": 0, "conduction_spin_splitting_coefficient_α_eV_Å": "under 0.05"}, "ground_state": {"method": "r²SCAN+rVV10", "program": "dft", "energy_above_hull_meV_per_atom": 234, "magnetic_order": "none"}, "notes_on_the_results": {"notes": ["Without the coupling, neither edge is a threefold level that lies clear of the other bands, so no split-off energy is given.", "Spins at the valence edge: the band's two branches lie within 1 meV of each other. The edge lies 0.175 Å⁻¹ from the zone-boundary point k = (0.5, 0.5, 0), where time reversal makes them meet, and 5.3 meV higher than the band there. That is more than the splitting, so the edge has been moved by something else, and no linear coefficient describes it.", "Spins at the conduction edge: the band's two branches lie within 1 meV of each other. Near the zone-boundary point k = (0, 1, 0) they have no splitting that is linear in k, or one with a coefficient under 0.05 eV Å.", "The remaining notes are on the crystal's structure and ground state.", "Its volume ends 8% smaller than in the measured structure from which it began. The calculation leaves out thermal and zero-point expansion."]}, "run_times": {"this_property": ["r²SCAN single point, 2 runs (38 atoms): 11 s (36 k-points) and 12 s (128 k-points) on 16 vCPUs.", "r²SCAN single point with band energies, 2 runs (38 atoms, 36 k-points): 13 s (bands at 48 k-points) and 15 s (bands at 80 k-points) on 16 vCPUs (AMD EPYC).", "r²SCAN+SOC single point with band energies (38 atoms, 36 k-points, with a search for the band edges over many further k-points): 56 s on 16 vCPUs (AMD EPYC).", "Together these used 29 vCPU-minutes."]}}